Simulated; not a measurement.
{"formula": "Ta2V3Si", "space_group": "P6_3/mmc", "property": "relaxed structure and formation energy", "method": {"name": "r²SCAN", "program": "dft", "known_error": "On alloys and other crystals with few anions or none in our tests, it missed measured formation enthalpies by 0.05 eV per atom and volumes by 1.5% on average."}, "notes": ["A learned potential took the relaxation's first steps, and DFT finished it. No distortion of lower symmetry was looked for, except any that an order of spins or orbitals brings, so the crystal may be unstable against one.", "The values with spin–orbit coupling rest on a further run, with no atom moved. All the others leave it out.", "The hull is built from a list of measured and predicted phases of these elements, in the same method. Most of those were relaxed by a learned potential and then loosely by DFT, which in a few left the potential's cell as it was.", "In our tests the cohesive energies of 22 transition metals missed by 0.4 eV per atom on average, and a compound carries its elements' errors in proportion.", "The states at the Fermi level are averaged over about 0.1 eV.", "The formation energy is relative to bcc Ta, bcc V and diamond Si.", "Our list of phases has no other structure of this formula, so none was compared."], "values": {"formation_energy_eV_per_atom": -0.374, "energy_above_hull_meV_per_atom": 36, "cohesive_energy_eV_per_atom": 6.14, "band_gap_eV": 0.0, "states_at_fermi_level_per_eV_per_atom": 0.9, "unenhanced_sommerfeld_coefficient_mJ_per_K2_per_mol_of_atoms": 2.13, "density_g_per_cm3": 10.32, "volume_Å3_per_atom": 14.55, "magnetic_order": "none", "formation_energy_with_spin_orbit_eV_per_atom": -0.377, "band_gap_with_spin_orbit_eV": 0.0, "states_at_fermi_level_with_spin_orbit_per_eV_per_atom": 0.93, "dimensions_of_bonding": 3, "is_polar": false, "nearest_neighbours_Å": {"V–V": 2.4, "V–Si": 2.54, "Ta–Si": 2.88}, "neighbours": {"Ta": "3 Si at 2.88 Å, 9 V (6 at 2.92 and 3 at 2.95 Å) and 4 Ta (3 at 3.02 and 1 at 3.15 Å)", "V": "4 V (2 at 2.40 and 2 at 2.52 Å), 2 Si at 2.54 Å and 6 Ta (4 at 2.92 and 2 at 2.95 Å) [icosahedron]", "Si": "6 V at 2.54 Å and 6 Ta at 2.88 Å [icosahedron]"}, "lowest_mixture_of_other_formulas": [{"formula": "TaV2", "space_group": "P6_3/mmc", "share_of_atoms": 0.5, "formation_energy_eV_per_atom": -0.136, "structure_is_by_analogy": true}, {"formula": "TaVSi", "space_group": "Pnma", "share_of_atoms": 0.5, "formation_energy_eV_per_atom": -0.683, "structure_is_from": "Alexandria"}], "energy_above_that_mixture_meV_per_atom": 36}, "structure": {"cell": {"a": 4.915, "c": 8.349}, "sites": [["Ta", "4f", "1/3", "2/3", 0.0616], ["V", "6h", 0.8292, 0.6584, 0.25], ["Si", "2a", 0, 0, 0]], "relaxed_in": "r²SCAN", "before_relaxation": {"source": "a calculated one from the Materials Project", "space_group": "P6_3/mmc", "cell": {"a": 4.916, "c": 8.362}, "sites": [["Ta", "4f", "1/3", "2/3", 0.0616], ["V", "6h", 0.8294, 0.6588, 0.25], ["Si", "2a", 0, 0, 0]]}}, "notes_on_the_results": {"notes": ["The TaV₂ in the mixture lies 15 meV per atom below a measured form, which is in space group Fd-3m (COD 1527465).", "The relaxed crystal is itself among the listed phases, one from the Materials Project, and the Materials Project or the COD lists a sample in its space group.", "No lower state came from starting with parallel or opposed spins."]}, "run_times": {"relaxation_and_ground_state": ["r²SCAN single point, 10 runs: from 4 s (12 atoms, 245 k-points, light settings) to 3.5 min (24 atoms, 120 k-points, spin-polarised, light settings) on 4 vCPUs, summing to 10 min.", "r²SCAN single point, 2 runs (spin-polarised, light settings): 48 s (12 atoms, 245 k-points) and 71 s (24 atoms, 120 k-points) on 16 vCPUs (Intel Xeon).", "r²SCAN relaxation (12 atoms, 320 k-points, 6 steps): 1.8 min on 4 vCPUs (Intel Xeon Platinum 8259CL).", "r²SCAN single point with band energies (12 atoms, 320 k-points, bands at 128 k-points): 22 s on 4 vCPUs (Intel Xeon 6975P-C).", "r²SCAN single point with density of states (12 atoms, 144 k-points, 1,152-point k-mesh for the density of states): 24 s on 4 vCPUs (Intel Xeon 6975P-C).", "r²SCAN+SOC single point with density of states (12 atoms, 144 k-points, 1,152-point k-mesh for the density of states): 6 s on one H100 GPU.", "Together these used 83 vCPU-minutes and 6 s of an H100."]}}